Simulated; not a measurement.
{"formula": "La2YCu2Al7", "space_group": "R-3m", "property": "orbital make-up of the electronic states", "method": {"name": "r²SCAN, with Löwdin's projections of the states", "program": "our DFT code", "known_error": "In our tests on 61 crystals, our DFT code and VASP agreed within 0.05 eV on a centre and 1 point on a share nine times in ten, but another choice of orbitals often changes a share by 10 to 60% of itself, and typically moves a centre by 0.1 eV, or by 0.3 for an early metal's d and 0.7 for a metal's p."}, "notes": ["Our DFT code projects the states on free atoms' orbitals, made orthogonal by Löwdin's method, and our own script averages over energy, so counts and shares are approximate.", "A shell's centre is the mean energy of the middle 80% of its filled states, over all its element's atoms, and its marks are the means around their 10% and 90% points. Its count includes its share of the bonds, so a formally empty shell has one too.", "Energies are from the Fermi level, and states are counted down to −12 eV, or −17 for La 5d, Y 4d and Al 3p. A shell may have gaps between its marks, so its centre is a mean and needn't be a level. Weight in a distant band can pull a mark far out, and the centre too.", "Densities of states are of both spins, and are converged to about 5%, except beside narrow peaks and in dips. Those at the Fermi level are averaged over about 0.1 eV, so beside a steep edge they take in its tail.", "The rest of the states lies in shells that aren't named, such as most elements' outer s, or in no orbital, as between the atoms. Most metals' empty p shells aren't projected on, so their neighbours' counts and shares take in part of that weight.", "The d shells of La and Y are wide enough to take in part of the neighbours' states, so their weight in the filled states and at the Fermi level can be too high.", "The f shell of La is empty in the free atom, so its count is mixed in from other states, and its weight in the filled states and at the Fermi level depends much on the projection."], "structure": {"cell": {"a": 5.577, "c": 25.97}, "sites": [["La", "6c", 0, 0, 0.1428], ["Y", "3a", 0, 0, 0], ["Cu", "6c", 0, 0, 0.3354], ["Al", "3b", 0, 0, 0.5], ["Al", "18h", 0.1644, 0.8356, 0.2583]], "relaxed_in": "r²SCAN", "starting_structure": "a calculated one from the Open Quantum Materials Database"}, "values": {"filled_shells": {"La 5d": {"electrons_per_atom": 2.5, "centre_eV": -2.06, "lower_mark_eV": -5.7, "upper_mark_eV": -0.4}, "La 4f": {"electrons_per_atom": 0.2, "centre_eV": -1.32, "lower_mark_eV": -3.9, "upper_mark_eV": -0.2}, "Y 4d": {"electrons_per_atom": 2.1, "centre_eV": -2.15, "lower_mark_eV": -6.0, "upper_mark_eV": -0.3}, "Cu 3d": {"electrons_per_atom": 9.7, "centre_eV": -3.76, "lower_mark_eV": -4.6, "upper_mark_eV": -2.7}, "Al 3p": {"electrons_per_atom": 2.3, "centre_eV": -3.08, "lower_mark_eV": -7.2, "upper_mark_eV": -0.7}}, "states_at_the_fermi_level_per_eV_per_atom": 0.39, "mean_states_per_eV_per_atom_in_ranges_from_the_fermi_level": {"−1.5 to 0 eV": 0.49, "−0.3 to 0 eV": 0.38, "0 to 0.3 eV": 0.33, "0 to 1.5 eV": 0.48}, "shares_at_the_fermi_level_percent": {"Al 3p": 37, "La 5d": 29, "Y 4d": 16, "La 4f": 3, "Cu 3d": 3, "the rest": 12}, "states_at_the_fermi_level_per_eV_per_atom_of_its_element": {"La 5d": 0.66, "La 4f": 0.069, "Y 4d": 0.76, "Cu 3d": 0.061, "Al 3p": 0.24}}, "ground_state": {"method": "r²SCAN", "program": "our DFT code", "energy_above_hull_meV_per_atom": 35, "magnetic_order": "none"}, "notes_on_the_results": {"notes": ["Within 1.5 eV of the Fermi level the density of states, per eV and atom and averaged over about 0.1 eV, is highest (0.82) at the upper end of that range. Within 1.5 eV of the Fermi level it is lowest (0.24) at +0.60 eV."]}, "run_times": {"this_property": ["Our DFT code, r²SCAN single point with density of states (12 atoms, 8×8×8 k-mesh, 14×14×14 k-mesh for the density of states): 17 s on 16 vCPUs (AMD EPYC)."]}}